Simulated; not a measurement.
{"formula": "C10H14Cl2N4O7P2", "space_group": "C2/c", "property": "doping limits", "method": {"name": "r²SCAN+rVV10 supercells of the charged native defects, at one k-point, corrected for their size, and set against HSE06's band edges", "program": "VASP 6.6.1, with our DFT code for the band edges and the permittivity, and pydefect 0.10.1 for the correction", "known_error": "Where two crystals' limits differed by 0.75 eV or more, the one with the lower value had reached the higher measured carrier density in 26 of 26 p-type pairs, mostly against three oxides, and 36 of 47 n-type ones, and in wide gaps the limits can be too hopeful by 0.7 eV or more."}, "notes": ["A limit is the Fermi level at which the first of these native defects costs nothing, and says nothing of whether a dopant dissolves or is shallow. The growth may be as rich in Cl as the element is at 0 K, and isn't limited by the hot gas.", "The remaining notes are on the crystal's structure and ground state.", "In a crystal of molecules, the gap in r²SCAN+rVV10 was typically 35 to 45% narrower than by G₀W₀ in our tests."], "caution": "Some of these results are doubtful; see the notes after them.", "structure": {"cell": {"a": 16.771, "b": 11.08, "c": 11.107, "beta": 129.59}, "sites": [["C", "8f", 0.1222, 0.1736, 0.4041], ["C", "8f", 0.123, 0.2126, 0.1937], ["C", "8f", 0.1276, 0.2993, 0.4312], ["C", "8f", 0.1315, 0.334, 0.2214], ["C", "8f", 0.1325, 0.3783, 0.3411], ["H", "8f", 0.1041, 0.0445, 0.2515], ["H", "8f", 0.1249, 0.0013, 0.4709], ["H", "8f", 0.119, 0.1731, 0.1008], ["H", "8f", 0.1096, 0.1125, 0.5664], ["H", "8f", 0.129, 0.3298, 0.5253], ["H", "8f", 0.1374, 0.475, 0.3605], ["H", "8f", 0.2277, 0.3175, 0.8852], ["P", "8f", 0.1023, 0.1914, 0.7986], ["O", "4e", 0, 0.7415, 0.25], ["O", "8f", 0.0682, 0.0935, 0.6807], ["O", "8f", 0.1573, 0.2962, 0.7824], ["O", "8f", 0.1662, 0.148, 0.9651], ["N", "8f", 0.1213, 0.0909, 0.4892], ["N", "8f", 0.1182, 0.1363, 0.2837], ["Cl", "8f", 0.1421, 0.4304, 0.1105]], "relaxed_in": "r²SCAN+rVV10", "starting_structure": "a measured one from the Crystallography Open Database"}, "values": {"host_band_gap_eV": 3.61, "p_type_limit_above_valence_band_eV": 1.28, "n_type_limit_below_conduction_band_eV": null, "growth_for_these_limits": "the only one that competing phases leave"}, "ground_state": {"method": "r²SCAN+rVV10", "program": "our DFT code", "energy_above_hull_meV_per_atom": 172, "magnetic_order": "none"}, "notes_on_the_results": {"notes": ["The limits are from vacancies of C, H, P, O, N and Cl; the vacancies of whole C₅N₂H₆Cl and P₂H₂O₇ groups; interstitial C, H, P, O, N and Cl; the antisites C on H, C on P, C on O, C on N, C on Cl, H on C, H on P, H on O, H on N, H on Cl, P on C, P on H, P on O, P on N, P on Cl, O on C, O on H, O on P, O on N, O on Cl, N on C, N on H, N on P, N on O, N on Cl, Cl on C, Cl on H, Cl on P, Cl on O and Cl on N. Of the sites of C, H and O, only three each were calculated. Net charges are in brackets, with any spin. The elements' usual charges are no guide here, so each is taken with its electrons paired at growing charges of both signs, up to one that is too great for it, and beyond 4 only as far as its ions' full charges lead. Unpaired electrons are tried where one of those states has a level for them. A listed state needn't be the defect's stable one anywhere in the gap, and at a high charge may include carriers that the host traps beside it. A defect that rebuilds its bonds in a way that wasn't calculated may cost less, which would make a limit too hopeful. No group was calculated as an interstitial. The supercell has 78 atoms, and its images lie 10.1 Å apart. There, at one mean-value k-point, away from Γ, VASP relaxed 750 defect structures with PBEsol, and then, with r²SCAN+rVV10, each defect's best at each charge that it held. A relaxation stops, often at its first step in the second functional, once it is predicted to gain under 4 meV more in the first or 8 meV in the second, and that gain is counted. One that runs out of steps may have up to 50 meV left. The size correction (after Kumagai and Oba) uses a static permittivity of 3.9 to 4.7 by axis.", "Aligned by the mean electrostatic potential, HSE06's valence-band top lies 0.40 eV below r²SCAN+rVV10's, and its conduction-band bottom 0.43 eV above r²SCAN+rVV10's, whose gap is 2.78 eV with the supercell's settings. The chemical potentials are bounded by the crystal's competing phases, calculated in our DFT code with r²SCAN+rVV10 at 0 K, and by H₂, N₂ and O₂ at 1000 K and 1 bar, with free energies from CODATA and the NIST-JANAF tables. Any lower form of its own formula is ignored. These energies put the crystal 171 meV per atom above its competing phases of other formulas, so it is taken as level with them, which narrows the chemical potentials' range or fixes them. No growth is in equilibrium with so unstable a crystal. Its own atoms' chemical potentials are on average 0.17 eV higher than those that are used, and one element's may be many times that, which could shift a limit either way. By that average the C₅N₂H₆Cl vacancy, which sets the n-type limit, would cost 2.4 eV more. So that limit doesn't count as a value, by any hybrid's band edges.", "p-type limit: 1.28 eV, counted from the valence-band top into the gap. With the Fermi level there, N on C (+) costs nothing. This is with chemical potentials, counted from the elements at 0 K, of 0.00 eV for C, −0.81 eV for H, −2.56 eV for P, −2.08 eV for O, 0.00 eV for N and −1.01 eV for Cl, in equilibrium with elemental C, solid CO₂ from the Materials Project, solid NH₄Cl from the Materials Project, solid HPO₃ from our own calculations and solid (NH₄)₄P₄O₁₂ from the Materials Project. By these energies the crystal can't form from H₂, N₂ and O₂ at 1000 K and 1 bar (−0.71 eV for H, −1.03 eV for N and −1.10 eV for O).", "In that growth, with the Fermi level at the valence-band top, the formation energies, in the order in which the donors would pin it, are −1.28 eV for N on C (+), −0.84 eV for O on N (+), −0.36 eV for interstitial H (+), −0.11 eV for the N vacancy (+), −0.04 eV for Cl on O (+), 0.36 eV for Cl on N (2+), 1.01 eV for H on O (+), 1.03 eV for H on C (+), 2.09 eV for P on H (2+), 1.14 eV for O on C (+, spin 1/2), 2.64 eV for O on C (2+), 2.77 eV for interstitial C (2+), 1.42 eV for O on Cl (+), 1.45 eV for N on Cl (+, spin 1/2), 1.46 eV for interstitial N (+), 1.50 eV for interstitial Cl (+), 3.23 eV for N on Cl (2+), 2.14 eV for Cl on N (+, spin 1/2), 2.22 eV for P on H (+, spin 1/2), 4.47 eV for N on H (2+), 2.24 eV for O on H (+), 2.33 eV for C on H (+), 2.40 eV for interstitial C (+, spin 1/2), 2.46 eV for P on C (+), 5.24 eV for P on N (2+), 5.39 eV for P on Cl (2+), 9.16 eV for Cl on C (3+), 3.26 eV for Cl on C (+), 3.47 eV for N on H (+, spin 1/2), 7.06 eV for Cl on C (2+, spin 1/2), 3.81 eV for P on N (+, spin 1/2), 3.81 eV for P on Cl (+, spin 1/2), 4.64 eV for interstitial P (+), 5.38 eV for P on O (+) and 9.82 eV for the P vacancy (+). Where a defect costs more at a greater charge, by these energies it never takes that charge with the Fermi level in the gap. For the C vacancy (2+), the O vacancy (2+), the Cl vacancy (+), the P₂H₂O₇ vacancy (2+), a lower form of interstitial C (2+), a lower form of interstitial H (+), a lower form of interstitial P (+), interstitial P (3+), C on H (3+), C on O (2+), C on Cl (+), a lower form of H on C (+), H on N (2+), a lower form of P on H (2+), a lower form of P on O (+), P on O (3+), a lower form of P on N (2+), a lower form of P on Cl (2+), a lower form of O on C (2+), a lower form of N on H (2+), a lower form of N on Cl (2+), a lower form of Cl on C (+) and a lower form of Cl on C (3+) there is only a rough estimate from PBEsol, by which each would pin the Fermi level later. N on C (+) has 1 H at 1.03 Å, where C had 1 H at 1.08 Å, and lies 0.4 Å off the site.", "n-type limit, only for information: 4.43 eV, counted from the conduction-band bottom into the gap. With the Fermi level there, the C₅N₂H₆Cl vacancy (−) costs nothing. This is in the same growth. The limit depends on how stable solid HPO₃ really is, for which only a predicted structure was used.", "In that growth, with the Fermi level at the conduction-band bottom, the formation energies, in the order in which the acceptors would pin it, are −4.43 eV for the C₅N₂H₆Cl vacancy (−), −1.25 eV for N on C (−), −1.22 eV for O on H (−), −1.01 eV for H on C (−), −0.84 eV for the C vacancy (−, spin 1/2), −0.79 eV for the H vacancy (−), −1.19 eV for the C vacancy (2−), −0.56 eV for Cl on C (−), −0.36 eV for O on Cl (−), −0.12 eV for C on N (−), −0.02 eV for interstitial Cl (−), 0.14 eV for N on O (−), 0.68 eV for O on C (2−), 0.35 eV for C on P (−), 0.42 eV for interstitial H (−), 0.49 eV for the N vacancy (−), 1.19 eV for interstitial O (2−), 1.29 eV for O on C (−, spin 1/2), 2.64 eV for N on Cl (2−), 1.39 eV for the Cl vacancy (−), 1.43 eV for interstitial N (−), 1.50 eV for N on Cl (−, spin 1/2), 1.51 eV for interstitial O (−, spin 1/2), 3.93 eV for C on O (2−), 4.00 eV for P on H (2−), 4.02 eV for interstitial C (2−), 4.06 eV for C on H (2−, spin 1/2), 2.19 eV for P on C (−), 2.28 eV for Cl on O (−), 2.79 eV for interstitial C (−, spin 1/2), 5.71 eV for P on Cl (2−), 5.85 eV for P on N (2−), 3.32 eV for H on O (−), 3.53 eV for O on N (−), 3.66 eV for C on H (−), 3.87 eV for P on Cl (−, spin 1/2), 3.93 eV for P on H (−, spin 1/2), 3.94 eV for C on O (−, spin 1/2), 3.96 eV for C on Cl (−, spin 1), 4.20 eV for interstitial P (−), 4.51 eV for P on O (−), 4.94 eV for P on N (−, spin 1/2) and 9.59 eV for O on P (−). Where a defect costs more at a greater charge, by these energies it never takes that charge with the Fermi level in the gap. For the C vacancy (4−), the P vacancy (−), the P vacancy (3−), the P vacancy (5−), interstitial P (3−), a lower form of interstitial N (−), interstitial N (3−), a lower form of C on O (2−), H on C (3−), H on P (2−), H on P (4−), H on N (2−), P on C (3−), a lower form of O on C (2−), O on P (3−), O on P (5−), O on P (2−), a lower form of O on N (−), N on H (2−), N on P (2−), Cl on C (3−), Cl on H (2−), Cl on P (2−), Cl on N (2−) and Cl on N (4−) there is only a rough estimate from PBEsol, by which each would pin the Fermi level later. Around the C₅N₂H₆Cl vacancy (−), its 8 nearest C (at first 3.23 to 3.92 Å away) move about 0.25 Å inwards, its 5 nearest H (at first 3.46 to 3.88 Å away) move about 0.25 Å inwards, its 3 nearest N (at first 3.49 to 3.91 Å away) move by 0.1 to 0.3 Å inwards, and its nearest O (at first 3.83 Å away) moves about 0.35 Å outwards, counted from where the group's middle was.", "HSE06 often falls short in a gap this wide. DD-RSH-CAM, a hybrid whose exact exchange follows the crystal's screening in r²SCAN, puts the band edges 5.5 eV apart, by our DFT code and without spin–orbit coupling. In oxides that is often 0.5 eV or more too wide. With its edges in place of HSE06's, the same defects would give a p-type limit of 2.26 eV and an n-type limit of 5.30 eV. In our tests on four oxides and nitrides, published n-type limits lay within about 0.2 eV of DD-RSH-CAM's, and three p-type ones between the two hybrids'.", "The C vacancy (4+), the C vacancy (3+), the H vacancy (+), the P vacancy (3+), the P vacancy (2+), the O vacancy (4+), the N vacancy (3+), the N vacancy (2+), the Cl vacancy (3+), the Cl vacancy (2+), the C₅N₂H₆Cl vacancy (+), the P₂H₂O₇ vacancy (4+), interstitial C (4+), interstitial C (3+), interstitial H (3+), interstitial H (2+), interstitial P (5+), interstitial O (2+), interstitial O (+), interstitial N (3+), interstitial N (2+), interstitial Cl (3+), interstitial Cl (2+), C on P (+), C on O (4+), C on O (3+), C on N (+), C on Cl (3+), H on C (3+), H on C (2+), H on P (2+), H on P (+), H on O (3+), H on O (2+), H on N (4+), H on Cl (2+), H on Cl (+), P on C (3+), P on C (2+), P on H (4+), P on O (5+), P on N (4+), P on N (3+), P on Cl (4+), O on C (4+), O on C (3+), O on H (3+), O on H (2+), O on P (+), O on N (3+), O on N (2+), O on Cl (3+), N on C (3+), N on C (2+), N on H (4+), N on H (3+), N on P (2+), N on P (+), N on O (+), N on Cl (4+), Cl on H (2+), Cl on H (+), Cl on P (2+), Cl on O (3+), Cl on O (2+), Cl on N (4+) and Cl on N (3+) are left out, since each doesn't hold that charge here, and takes electrons from the valence band or from distant atoms. The H vacancy (3−), the O vacancy (2−), the N vacancy (3−), the Cl vacancy (3−), the C₅N₂H₆Cl vacancy (3−), the P₂H₂O₇ vacancy (2−), interstitial C (4−), interstitial C (3−), interstitial H (3−), interstitial O (4−), interstitial Cl (3−), C on H (3−), C on P (3−), C on O (4−), C on O (3−), C on N (3−), C on Cl (3−), C on Cl (2−), H on O (3−), H on N (4−), H on Cl (2−), P on H (4−), P on O (3−), P on N (4−), P on Cl (4−), P on Cl (3−), O on C (4−), O on C (3−), O on H (3−), O on P (7−), O on N (3−), O on Cl (3−), N on C (3−), N on C (2−), N on H (4−), N on P (4−), N on O (3−), N on Cl (4−), Cl on C (5−), Cl on H (4−), Cl on P (4−), Cl on O (3−) and Cl on O (2−) are left out, since each doesn't hold that charge here, and gives electrons to the conduction band or to distant atoms. Whether a defect holds a charge was tested only in PBEsol or r²SCAN, so a state that is left out might be held with the Fermi level between r²SCAN's band edge and HSE06's. One of the runs for Cl on P (2+) gave no usable energy, so a cheaper form may have been missed. A hole or an electron in a wide orbital that is made of a band's own states is taken to move with that band's edge from r²SCAN to HSE06. The formation energies above include that change, which is 0.80 eV for the P vacancy (+), 0.80 eV for P on N (2+), 0.80 eV for P on Cl (2+), 0.80 eV for O on C (2+), 0.80 eV for O on Cl (+), 0.80 eV for N on Cl (2+), 0.80 eV for Cl on C (3+), 0.86 eV for interstitial C (2−), 0.86 eV for P on N (2−), 0.43 eV for P on N (−, spin 1/2), 0.86 eV for P on Cl (2−) and 0.86 eV for O on N (−)."]}, "run_times": {"this_property": ["Our DFT code, r²SCAN single point, 2 runs (78 atoms): 9 s (16 k-points) and 25 s (60 k-points) on 16 vCPUs (Intel Xeon).", "Our DFT code, r²SCAN single point with band energies, 3 runs (78 atoms): from 20 s (3×3×3 k-mesh, bands at 4 k-points) to 31 s (16 k-points, bands at 25 k-points) on 16 vCPUs (Intel Xeon), summing to 77 s.", "Our DFT code, HSE06 single point with band energies (78 atoms, 16 k-points, bands at 1 k-point): 4.8 min on 32 vCPUs (Intel Xeon).", "Our DFT code, r²SCAN DFPT Γ-point phonons, permittivity and Born charges with their ground state (78 atoms, 24 k-points, further k-points of its own for the field's response): 9.4 min on 16 vCPUs (Intel Xeon).", "pydefect, finite-size charge corrections, 832 runs: 1 to 4 s each on 4 vCPUs, summing to 29 min.", "Our DFT code, r²SCAN DFPT permittivity and Born charges with their ground state (78 atoms, 24 k-points, further k-points of its own for the field's response): 50 s on 16 vCPUs (Intel Xeon).", "Our DFT code, RPA@r²SCAN dielectric matrix at one q-point with its ground state (78 atoms, 1 k-point, 3,318 empty bands, 100 eV screening cutoff): 3.1 min on 16 vCPUs (Intel Xeon).", "Our DFT code, DD-RSH-CAM single point (78 atoms, 16 k-points): 6.4 min on 32 vCPUs (Intel Xeon).", "Our DFT code, DD-RSH-CAM's screened stand-in single point with band energies (78 atoms, 16 k-points, bands at 1 k-point): 5.2 min on 32 vCPUs (Intel Xeon).", "Its runs, timed or not, include those on the perfect crystal, and any on an element, but not those behind its hull of competing phases."]}}